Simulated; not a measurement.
{"formula": "Li3TaO4", "space_group": "Pmn2_1", "property": "elastic stiffness", "method": {"name": "r²SCAN, from the stresses under strains of about 1% with the atoms relaxed, at 0 K", "program": "dft", "known_error": "In our tests of r²SCAN on semiconductors and insulators without moments, the bulk modulus was typically 6% from the measured one (167 crystals), and the shear modulus 4%, mostly too high (57)."}, "notes": ["The constants are the independent ones, in Voigt's notation, with x along a and y in the plane of a and b.", "The first three moduli are a polycrystal's, as Hill's means of Reuss's and Voigt's bounds, and they give the sound speeds and the Debye temperature. The hydrostatic bulk modulus is a single crystal's, in the limit of zero pressure. The minimum conductivity is Cahill's estimate of what vibrations alone would carry in the same solid fully disordered, at high temperature, and isn't the crystal's.", "An elastically stable crystal can still have unstable vibrations.", "The values leave out spin–orbit coupling.", "The remaining notes are on the crystal's structure and ground state.", "In a wide-gap oxide of Ti, V, Nb, Ta, Mo or W, the gap in r²SCAN is typically 0 to 15% below the measured edge of absorption, by our tests."], "caution": "The crystal's structure or ground state is in some doubt; see the notes after the results.", "values": {"bulk_modulus_GPa": 63.7, "shear_modulus_GPa": 31.0, "young_modulus_GPa": 80.0, "poisson_ratio": 0.29, "elastically_stable": true, "elastic_constants_GPa": {"C11": 123, "C12": 49.7, "C13": 51.5, "C22": 116, "C23": 50.1, "C33": 63.8, "C44": 39.3, "C55": 45.8, "C66": 33.7}, "density_g_per_cm3": 4.94, "hydrostatic_bulk_modulus_GPa": 60.2, "bulk_modulus_bounds_GPa": [60.2, 67.2], "shear_modulus_bounds_GPa": [28.1, 33.8], "universal_anisotropy_index": 1.1, "bulk_over_shear_modulus": 2.06, "young_moduli_along_x_y_z_GPa": [80.0, 75.5, 33.3], "linear_compressibilities_along_x_y_z_per_TPa": [2.09, 2.55, 12.0], "longitudinal_sound_speed_km_per_s": 4.61, "transverse_sound_speed_km_per_s": 2.5, "mean_sound_speed_km_per_s": 2.79, "debye_temperature_K": 372, "minimum_lattice_thermal_conductivity_W_per_m_K": 1.1}, "structure": {"cell": {"a": 6.51, "b": 5.605, "c": 4.895}, "sites": [["Li", "2a", 0, 0.187, 0], ["Li", "4b", 0.2456, 0.3397, 0.4984], ["Ta", "2a", 0, 0.8366, 0.5053], ["O", "2a", 0, 0.1542, 0.3977], ["O", "2a", 0, 0.8344, 0.8848], ["O", "4b", 0.2355, 0.6758, 0.3968]], "relaxed_in": "r²SCAN", "starting_structure": "a calculated one from the Alexandria database"}, "ground_state": {"method": "r²SCAN", "program": "dft", "energy_above_hull_meV_per_atom": 42, "magnetic_order": "none"}, "notes_on_the_results": {"notes": ["The remaining notes are on the crystal's structure and ground state.", "The crystal lies 42 meV per atom above another structure of this formula, a measured one (COD 2202041) in space group C2/c."]}, "run_times": {"this_property": ["r²SCAN relaxation in a fixed cell for the elastic constants, 7 runs (16 atoms, 120 k-points): from 8 s (4 steps) to 15 s (5 steps) on 16 vCPUs (AMD EPYC), summing to 87 s."]}}